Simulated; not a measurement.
{"material": "amorphous SiO₂/largely crystalline HfO₂ with an oxide layer of 75% Ge and 25% In", "family": "dipole layers between amorphous silica and largely crystalline hafnia", "design": {"dopant": "In", "codopant": "Ge", "share": 75}, "added_cations_1e14_per_cm2": {"Ge": 5.44, "In": 1.81}, "method": "Learned potentials made this structure. NEP89 quenched the two films, and PET-MAD relaxed them, and then, with every mass set to 25 u, melted the middle of the stack at 5000 K, held it at 3200 K for 4.5 ps, cooled it to 1400 K in 9 ps and then to 100 K, and relaxed it. r²SCAN at 500 eV (PAW, Γ point, dipole correction) then relaxed it for up to 12 steps, towards 0.12 eV/Å. Atoms tagged 0 stayed where the potentials put them, and those tagged 2 moved as one body. The undoped stacks' and crystalline oxides' values were calculated beforehand in the DFT code, with the same PAW files. A threshold shift is the vacuum step of a blank, which is the same stack with a layer of HfO₂, less this stack's.", "check_against_measurements": "This method missed its check: for six elements, differences between mean shifts were 0.32 V off, where 0.25 was allowed and predicting no change gives 0.44. That supports a large change's direction, and not its size. The other quantities are unchecked. No measured shift was compared for Ge. No measured shift was compared for In.", "limits": "There is no silicon channel, gate metal or fixed charge, and the layer was put at the interface by hand. The potentials have no explicit long-range electrostatics. PET-MAD's energies favour large dipoles more than r²SCAN's do, so it probably exaggerates differences between layers. The slab's free faces can set its gap. The melt's height is fixed by an assumed volume for each oxide, which the added thickness mostly repeats.", "note": "This is one small glass. Its step scatters from glass to glass by 0.6 to 1.2 V, depending on the layer, so only the mean of many is a prediction. A state's shares are as the DFT code divides it among the atoms, and another division would give other shares.", "zero_of_the_shifts": "The blank only adds HfO₂ to HfO₂, which should shift nothing, yet its vacuum step lies 0.26 ± 0.05 V from that of the stack with no layer, for an unknown cause. So the zero of these shifts is unsure by about that much, and those from the blank were mostly more negative than the measured ones. This layer's mean shift is negative from the blank and positive from the stack with no layer, so the calculation doesn't show which way it moves a threshold.", "threshold_shift_of_all_cells_V": {"mean": -0.107, "standard_error": 0.071, "cells": 124, "mean_from_the_stack_with_no_layer": 0.168}, "r2SCAN": {"vacuum_step_hafnia_less_silica_eV": -0.586, "slab_gap_eV": 3.434, "highest_filled_state_shares": {"O": 0.95, "Si": 0.0, "Hf": 0.05, "Ge": 0.0, "In": 0.0}, "lowest_empty_state_shares": {"O": 0.6, "Si": 0.06, "Hf": 0.03, "Ge": 0.16, "In": 0.14}, "threshold_shift_V": -0.42, "largest_force_left_eV_per_angstrom": 0.103, "dopants": {"Ge": {"effective_coordination_number": 3.94, "oxygen_bond_angstrom": 1.749, "share_of_its_oxygens_on_Si": 0.48, "share_of_its_oxygens_on_Hf": 0.43}, "In": {"effective_coordination_number": 4.54, "oxygen_bond_angstrom": 2.102, "share_of_its_oxygens_on_Si": 0.33, "share_of_its_oxygens_on_Hf": 0.67}}, "Si_O_Si_bridges": 42, "oxygens_on_one_Si": 12, "O_O_bonds": 0}, "structure_from_the_learned_potentials": {"cell_angstrom": [10.5, 10.5, 29.0], "elements": "O Si O Si O O O O O O Si O Si O O O O Si O Si O O O Si O O Si O O O O Si Si Si O O Si O Si O O O O O O O Si Si Si O Si O Si Si O Si O O O O Si O Si Si O O O O O O Si O O Hf O O Hf Hf Hf Hf O Hf O O Hf O Hf Hf Hf Hf O Hf O O O Hf O O Hf Hf O O O O O O O O O O O Hf Hf O O O O O Hf O Hf Hf O Hf Hf O O O Hf O O O O O O O Hf O O O O O O O O O Ge Ge O O O O O O In O Ge O O O O Ge In Ge O Ge O", "tags": "01110011101001001010010001100110000011100011000111010000011110111111101121121222211212222111122112211222212212121121222121121112222112111112121111111111111111111111111", "positions_angstrom": [[3.092, 1.121, 7.586], [0.414, 8.241, 11.71], [5.559, 5.72, 9.135], [6.152, 8.477, 10.917], [2.183, 6.984, 5.794], [3.866, 6.94, 7.835], [1.561, 2.335, 9.425], [10.417, 7.16, 10.595], [3.164, 0.265, 12.18], [9.058, 6.115, 8.504], [3.06, 9.682, 10.943], [5.565, 9.463, 7.427], [1.804, 0.98, 8.551], [0.544, 4.781, 9.611], [3.583, 2.873, 5.772], [0.832, 9.074, 6.433], [9.572, 2.691, 10.251], [8.568, 6.41, 6.993], [2.361, 10.362, 9.622], [7.041, 9.083, 7.989], [3.903, 4.361, 8.069], [0.415, 7.769, 13.269], [1.005, 6.893, 8.106], [4.42, 4.039, 6.554], [9.868, 6.897, 6.104], [6.878, 7.037, 10.733], [4.342, 0.843, 13.157], [9.535, 0.22, 5.425], [8.294, 2.97, 8.054], [8.974, 9.61, 14.213], [4.546, 8.927, 10.759], [8.001, 0.454, 5.958], [0.483, 0.132, 6.16], [3.167, 1.306, 5.98], [6.786, 10.088, 5.22], [8.024, 4.979, 6.371], [3.768, 5.324, 11.818], [7.718, 5.879, 13.076], [7.909, 4.371, 13.708], [7.524, 7.674, 7.235], [7.779, 2.079, 5.779], [0.487, 0.898, 7.606], [6.911, 9.198, 9.631], [9.537, 4.125, 13.636], [7.997, 10.326, 7.487], [5.934, 3.531, 6.761], [3.774, 6.914, 6.191], [8.134, 3.086, 9.659], [9.225, 10.482, 12.815], [1.941, 8.596, 11.353], [7.532, 3.424, 6.703], [5.36, 5.101, 11.6], [3.947, 5.738, 8.942], [5.308, 9.598, 5.83], [4.627, 8.132, 5.479], [0.841, 7.464, 6.582], [4.285, 0.281, 5.413], [7.123, 2.031, 10.35], [6.453, 8.506, 12.576], [9.863, 9.516, 11.684], [6.893, 1.873, 11.943], [4.343, 5.45, 5.726], [0.008, 6.26, 9.243], [6.427, 5.542, 10.455], [7.653, 4.532, 10.221], [0.958, 3.336, 11.805], [3.305, 3.915, 12.459], [3.148, 5.705, 10.339], [4.962, 10.263, 14.116], [1.712, 0.873, 5.348], [0.57, 3.296, 10.238], [10.233, 1.189, 13.101], [3.714, 3.063, 21.774], [4.643, 8.226, 17.118], [4.949, 4.677, 19.793], [8.914, 8.31, 23.728], [1.223, 8.449, 17.936], [10.211, 3.058, 23.356], [2.3, 8.311, 22.255], [4.963, 3.059, 23.358], [6.435, 10.059, 21.966], [4.622, 1.379, 16.778], [7.921, 5.919, 17.87], [8.963, 6.558, 21.77], [8.828, 10.089, 19.494], [8.914, 1.312, 23.728], [10.211, 6.558, 23.356], [10.212, 10.058, 23.357], [7.548, 1.309, 22.252], [1.244, 5.179, 18.565], [2.428, 8.306, 20.153], [3.684, 2.963, 19.498], [3.118, 4.823, 15.178], [8.963, 10.058, 21.771], [3.665, 8.312, 23.732], [6.268, 4.674, 18.282], [2.663, 1.457, 16.579], [3.665, 4.816, 23.732], [2.299, 4.812, 22.256], [3.935, 6.577, 19.656], [0.154, 9.681, 18.998], [0.855, 4.809, 23.778], [3.665, 1.312, 23.731], [8.915, 4.81, 23.729], [1.186, 6.561, 21.967], [10.373, 2.064, 18.622], [8.965, 3.059, 21.77], [6.108, 8.308, 23.776], [9.646, 1.904, 15.979], [6.436, 3.058, 21.967], [5.222, 6.362, 17.872], [4.962, 10.058, 23.357], [0.912, 2.396, 16.912], [5.438, 9.978, 16.791], [6.107, 1.309, 23.779], [8.181, 0.141, 17.682], [1.186, 3.059, 21.969], [1.186, 10.061, 21.968], [7.549, 4.809, 22.253], [7.999, 1.332, 20.176], [2.298, 1.31, 22.257], [8.857, 6.417, 19.579], [8.05, 8.282, 19.988], [7.548, 8.31, 22.253], [3.562, 10.022, 19.659], [2.498, 4.953, 20.165], [5.001, 3.242, 17.584], [3.714, 10.06, 21.773], [4.962, 6.558, 23.356], [6.435, 6.558, 21.966], [3.714, 6.562, 21.772], [7.62, 4.741, 20.073], [3.506, 7.656, 15.567], [0.857, 8.309, 23.78], [4.599, 1.128, 18.803], [2.568, 1.315, 20.189], [9.024, 3.039, 19.659], [7.844, 3.108, 17.928], [0.324, 4.405, 16.873], [0.857, 1.308, 23.78], [10.453, 6.89, 18.412], [6.107, 4.808, 23.778], [5.407, 5.947, 14.198], [4.86, 8.43, 19.286], [3.976, 2.04, 14.284], [6.585, 8.002, 15.285], [8.148, 1.694, 16.843], [2.978, 3.461, 14.103], [2.562, 6.698, 18.118], [5.353, 1.514, 12.091], [7.759, 0.589, 12.493], [3.008, 9.408, 17.759], [7.264, 3.184, 12.808], [9.096, 6.976, 15.21], [9.077, 5.277, 16.267], [1.351, 2.896, 14.526], [6.643, 7.119, 13.759], [3.243, 6.498, 12.817], [0.612, 8.757, 16.069], [10.181, 4.759, 19.775], [2.247, 3.431, 18.201], [10.111, 8.249, 14.76], [6.768, 10.016, 15.047], [3.747, 6.344, 14.513], [6.734, 1.503, 15.784], [0.132, 2.856, 13.246], [7.559, 4.324, 15.277]]}, "structure_after_r2SCAN": {"cell_angstrom": [10.5, 10.5, 29.0], "elements": "O Si O Si O O O O O O Si O Si O O O O Si O Si O O O Si O O Si O O O O Si Si Si O O Si O Si O O O O O O O Si Si Si O Si O Si Si O Si O O O O Si O Si Si O O O O O O Si O O Hf O O Hf Hf Hf Hf O Hf O O Hf O Hf Hf Hf Hf O Hf O O O Hf O O Hf Hf O O O O O O O O O O O Hf Hf O O O O O Hf O Hf Hf O Hf Hf O O O Hf O O O O O O O Hf O O O O O O O O O Ge Ge O O O O O O In O Ge O O O O Ge In Ge O Ge O", "tags": "01110011101001001010010001100110000011100011000111010000011110111111101121121222211212222111122112211222212212121121222121121112222112111112121111111111111111111111111", "positions_angstrom": [[3.092, 1.121, 7.586], [0.539, 8.098, 11.618], [5.565, 5.758, 9.108], [6.197, 8.434, 10.914], [2.183, 6.984, 5.794], [3.866, 6.94, 7.835], [1.559, 2.277, 9.495], [10.486, 6.967, 10.602], [3.198, 0.1, 12.205], [9.058, 6.115, 8.504], [3.11, 9.61, 10.887], [5.565, 9.463, 7.427], [1.804, 0.98, 8.551], [0.53, 4.667, 9.434], [3.583, 2.873, 5.772], [0.832, 9.074, 6.433], [9.548, 2.618, 10.246], [8.568, 6.41, 6.993], [2.406, 10.354, 9.605], [7.041, 9.083, 7.989], [3.903, 4.361, 8.069], [0.599, 7.676, 13.173], [1.005, 6.893, 8.106], [4.42, 4.039, 6.554], [9.868, 6.897, 6.104], [6.88, 6.974, 10.77], [4.397, 0.686, 13.144], [9.535, 0.22, 5.425], [8.294, 2.97, 8.054], [9.129, 9.519, 14.05], [4.608, 8.874, 10.729], [8.001, 0.454, 5.958], [0.483, 0.132, 6.16], [3.167, 1.306, 5.98], [6.786, 10.088, 5.22], [8.024, 4.979, 6.371], [3.74, 5.194, 11.713], [7.712, 5.678, 12.947], [7.825, 4.192, 13.649], [7.524, 7.674, 7.235], [7.779, 2.079, 5.779], [0.487, 0.898, 7.606], [6.959, 9.147, 9.63], [9.471, 3.943, 13.698], [7.997, 10.326, 7.487], [5.934, 3.531, 6.761], [3.774, 6.914, 6.191], [8.122, 3.031, 9.647], [9.379, 10.366, 12.641], [2.042, 8.45, 11.182], [7.532, 3.424, 6.703], [5.33, 4.973, 11.492], [3.947, 5.738, 8.942], [5.308, 9.598, 5.83], [4.627, 8.132, 5.479], [0.841, 7.464, 6.582], [4.285, 0.281, 5.413], [7.086, 1.958, 10.261], [6.509, 8.454, 12.588], [9.992, 9.366, 11.534], [6.946, 1.679, 11.846], [4.343, 5.45, 5.726], [0.026, 6.177, 9.198], [6.427, 5.491, 10.42], [7.646, 4.481, 10.187], [0.826, 3.495, 11.796], [3.292, 3.744, 12.258], [3.094, 5.653, 10.281], [4.964, 10.267, 14.314], [1.712, 0.873, 5.348], [0.531, 3.267, 10.228], [10.407, 1.083, 12.795], [3.89, 2.813, 21.368], [4.917, 8.024, 16.817], [5.16, 4.381, 19.302], [9.09, 8.059, 23.322], [1.478, 8.236, 17.767], [10.387, 2.808, 22.95], [2.476, 8.06, 21.849], [5.139, 2.808, 22.952], [6.61, 9.808, 21.56], [4.782, 1.091, 16.335], [8.102, 5.708, 17.502], [9.139, 6.307, 21.364], [8.973, 9.842, 19.091], [9.09, 1.061, 23.322], [10.387, 6.308, 22.95], [10.388, 9.807, 22.951], [7.724, 1.058, 21.846], [1.414, 4.948, 18.204], [2.577, 8.127, 19.743], [3.87, 2.696, 19.084], [3.137, 4.701, 15.023], [9.139, 9.807, 21.365], [3.841, 8.061, 23.325], [6.449, 4.399, 17.733], [2.802, 1.154, 16.26], [3.84, 4.565, 23.326], [2.474, 4.561, 21.85], [4.162, 6.249, 19.253], [0.316, 9.454, 18.741], [1.031, 4.558, 23.372], [3.84, 1.062, 23.325], [9.09, 4.56, 23.323], [1.362, 6.31, 21.561], [10.496, 1.796, 18.234], [9.141, 2.809, 21.364], [6.284, 8.057, 23.37], [9.84, 1.764, 15.534], [6.612, 2.808, 21.561], [5.395, 6.1, 17.426], [5.138, 9.808, 22.951], [1.101, 2.138, 16.593], [5.768, 9.786, 16.68], [6.283, 1.058, 23.373], [8.466, -0.118, 17.195], [1.361, 2.809, 21.563], [1.362, 9.81, 21.562], [7.725, 4.558, 21.847], [8.146, 1.08, 19.761], [2.474, 1.06, 21.85], [9.029, 6.173, 19.198], [8.206, 8.037, 19.586], [7.724, 8.059, 21.847], [3.855, 9.823, 19.279], [2.703, 4.694, 19.774], [5.146, 2.974, 17.07], [3.89, 9.81, 21.366], [5.138, 6.308, 22.95], [6.611, 6.308, 21.56], [3.89, 6.311, 21.366], [7.798, 4.487, 19.664], [3.582, 7.594, 15.347], [1.032, 8.059, 23.374], [4.83, 0.942, 18.448], [2.754, 1.058, 19.779], [9.172, 2.808, 19.28], [8.026, 2.85, 17.541], [0.49, 4.19, 16.521], [1.032, 1.058, 23.374], [10.653, 6.668, 18.081], [6.283, 4.557, 23.372], [5.407, 5.805, 14.014], [5.062, 8.12, 18.958], [4.143, 2.024, 14.115], [6.627, 7.799, 15.189], [8.381, 1.477, 16.448], [3.05, 3.36, 13.929], [2.761, 6.438, 17.782], [5.465, 1.137, 12.028], [7.914, 0.45, 12.303], [3.253, 9.215, 17.434], [7.237, 3.001, 12.725], [9.157, 6.883, 14.956], [9.28, 5.108, 15.919], [1.466, 2.707, 14.335], [6.693, 6.938, 13.66], [3.201, 6.34, 12.715], [0.76, 8.623, 15.911], [10.357, 4.507, 19.397], [2.414, 3.196, 17.814], [10.246, 8.143, 14.633], [6.986, 9.792, 14.889], [3.761, 6.228, 14.382], [6.978, 1.312, 15.377], [0.118, 2.742, 13.204], [7.464, 4.263, 15.209]]}, "run_times": ["melt and quench of 2 cells with the learned potential PET-MAD, 64 runs (167 atoms): 2,345 to 8,513 s each on 4 vCPUs (AMD EPYC, Intel Xeon).", "r²SCAN relaxation, 126 runs (167 atoms): 116 to 744 s each on 16 vCPUs (AMD EPYC, Intel Xeon).", "HSE06 single point, 4 runs (167 atoms): 436 to 985 s each on 16 vCPUs (AMD EPYC, Intel Xeon).", "r²SCAN relaxation (167 atoms): 988 s on 16 vCPUs (Intel Xeon)."]}